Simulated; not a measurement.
{"formula": "Ba2AlTiTe5", "space_group": "Cmc2_1", "property": "orbital make-up of the electronic states", "method": {"name": "r²SCAN+rVV10, with Löwdin's projections of the states", "program": "our DFT code", "known_error": "In our tests on 61 crystals, our DFT code and VASP agreed within 0.05 eV on a centre and 1 point on a share nine times in ten, but another choice of orbitals often changes a share by 10 to 60% of itself, and typically moves a centre by 0.1 eV, or by 0.3 for an early metal's d and 0.7 for a metal's p."}, "notes": ["Our DFT code projects the states on free atoms' orbitals, made orthogonal by Löwdin's method, and our own script averages over energy, so counts and shares are approximate.", "A shell's centre is the mean energy of the middle 80% of its filled states, over all its element's atoms, and its marks are the means around their 10% and 90% points. Its count includes its share of the bonds, so a formally empty shell has one too.", "Energies are from the valence-band top, and states are counted down to −17 eV. A shell may have gaps between its marks, so its centre is a mean and needn't be a level. Weight in a distant band can pull a mark far out, and the centre too.", "The shares of the highest filled and the lowest empty state are means over any states that are degenerate with them. Those within 0.3 eV can differ, since a flatter band nearby can outweigh that state.", "The rest of the states lies in shells that aren't named, such as most elements' outer s, or in no orbital, as between the atoms. Most metals' empty p shells aren't projected on, so their neighbours' counts and shares take in part of that weight.", "The empty d shell of Ba is projected on for the shares, and not for the counts.", "The d shell of Ba is wide enough to take in part of the neighbours' states, so its weight in the filled states can be too high.", "These states are calculated without spin–orbit coupling, which would split Ba 5p and Te 5p.", "The remaining notes are on the crystal's structure and ground state.", "Without a U, the gap in r²SCAN+rVV10 of a compound with moments on an open d shell can be several times too narrow.", "r²SCAN+rVV10 can choose the wrong magnetic order, or give one to a crystal that really has none."], "caution": "The crystal's structure or ground state is in some doubt; see the notes after the results.", "structure": {"cell": {"a": 4.408, "b": 19.796, "c": 13.879}, "sites": [["Ba", "4a", 0, 0.1234, 0], ["Ba", "4a", 0, 0.1317, 0.3783], ["Al", "4a", 0, 0.4353, 0.2586], ["Ti", "4a", 0, 0.209, 0.6674], ["Te", "4a", 0, 0.0531, 0.6499], ["Te", "4a", 0, 0.2952, 0.0389], ["Te", "4a", 0, 0.3073, 0.3113], ["Te", "4a", 0, 0.3462, 0.6866], ["Te", "4a", 0, 0.5005, 0.4182]], "relaxed_in": "r²SCAN+rVV10", "starting_structure": "a calculated one from the Alexandria database"}, "values": {"filled_shells": {"Ba 5p": {"electrons_per_atom": 6.0, "centre_eV": -13.49, "lower_mark_eV": -13.7, "upper_mark_eV": -12.8}, "Al 3p": {"electrons_per_atom": 1.9, "centre_eV": null, "lower_mark_eV": null, "upper_mark_eV": -2.2}, "Ti 3d": {"electrons_per_atom": 2.7, "centre_eV": -1.56, "lower_mark_eV": -4.2, "upper_mark_eV": -0.1}, "Te 5s": {"electrons_per_atom": 1.8, "centre_eV": -10.84, "lower_mark_eV": -12.0, "upper_mark_eV": -8.9}, "Te 5p": {"electrons_per_atom": 4.9, "centre_eV": -2.36, "lower_mark_eV": -4.2, "upper_mark_eV": -1.1}}, "shares_within_0.3_eV_of_the_valence_band_top_percent": {"Ti 3d": 81, "Te 5p": 14, "Ba 5d": 2, "the rest": 3}, "shares_within_0.3_eV_of_the_conduction_band_bottom_percent": {"Ti 3d": 80, "Te 5p": 11, "Ba 5d": 4, "the rest": 4}, "shares_of_the_highest_filled_state_percent": {"Ti 3d": 77, "Te 5p": 18, "Ba 5d": 2, "the rest": 2}, "shares_of_the_lowest_empty_state_percent": {"Ti 3d": 83, "Te 5p": 7, "Ba 5d": 4, "Te 5s": 1, "the rest": 5}, "other_spins_edge_below_the_valence_band_top_eV": 0.4, "other_spins_edge_above_the_conduction_band_bottom_eV": 0.33, "top_and_bottom_have_opposite_spins": false}, "ground_state": {"method": "r²SCAN+rVV10", "program": "our DFT code", "energy_above_hull_meV_per_atom": 35, "magnetic_order": "ferromagnetic", "kind_of_order_is_decided_in_this_method": false}, "notes_on_the_results": {"notes": ["Part of Al 3p lies far down, among the s bands, which pull its lower mark down to −11.4 eV, and can pull its centre too, which comes out at −5.49 eV, so neither is given as a value.", "The highest energy at which Ba 5p holds most of the states is −13.21 eV, and the next band begins 1.00 eV above that.", "The remaining notes are on the crystal's structure and ground state.", "The magnetic order is undecided, since the lowest states are too close to rank with confidence."]}, "run_times": {"this_property": ["Our DFT code, r²SCAN+rVV10 single point with density of states, 2 runs (18 atoms, 147 k-points, 676-point k-mesh for the density of states, spin-polarised): 8.8 to 9.0 min each on 16 vCPUs (AMD EPYC).", "Of these, the runs added for the analysis of the shells (methods run: r²SCAN+rVV10) used 2.3 vCPU-hours.", "Of these, the runs added for the analysis of the band edges (methods run: r²SCAN+rVV10) used 2.4 vCPU-hours.", "A calculation may also rest on runs that weren't added for it."]}}